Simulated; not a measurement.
{"formula": "Ta2Fe21B6", "space_group": "Fm-3m", "property": "magnetocrystalline anisotropy and orbital moments", "method": {"name": "r²SCAN with spin–orbit coupling, by second variation with a local stand-in for r²SCAN's exchange–correlation kernel in the spins' response", "program": "dft", "known_error": "We haven't tested its orbital moments against measurements."}, "notes": ["Orbital moments are means over a site's atoms, within atomic spheres, in second variation, and positive where parallel to the atom's spin.", "The finest k-mesh has 125 points, with 170 empty bands and a smearing of 0.1 eV.", "An element's sites are numbered as they come in the structure.", "The remaining notes are on the crystal's structure and ground state.", "r²SCAN puts the magnetic metals Cr, Fe and Co too low in energy beside many of their compounds, so one that has been made can seem unstable, most of all where that element is among its competing phases.", "r²SCAN can give a metal moments that are too large, or that the real one lacks, and can choose the wrong order."], "structure": {"cell": {"a": 10.711}, "sites": [["Ta", "8c", 0.25, 0.25, 0.25], ["Fe", "4a", 0, 0, 0], ["Fe", "32f", 0.3846, 0.3846, 0.3846], ["Fe", "48h", 0, 0.172, 0.172], ["B", "24e", 0.2742, 0, 0]], "relaxed_in": "r²SCAN", "starting_structure": "a calculated one from the Alexandria database"}, "values": {"anisotropy_constant_MJ_per_m3": null, "spin_magnetisation_T": 1.78, "orbital_moments_μB": {"spins along a": {"Ta": -0.047, "Fe1": 0.049, "Fe2": 0.061, "Fe3": 0.06}}}, "ground_state": {"method": "r²SCAN", "program": "dft", "energy_above_hull_meV_per_atom": 51, "magnetic_order": "ferrimagnetic"}, "notes_on_the_results": {"notes": ["Spin–orbit coupling is added to the collinear state by second variation. In r²SCAN the spin moments within atomic spheres are Ta −0.62, Fe1 3.03, Fe2 2.12, Fe3 2.60, B −0.21 μB.", "The crystal and its order are cubic, so to second order in the coupling no direction is favoured. The fourth-order constant that is left isn't calculated. In a metal it is usually some hundredths of a MJ/m³, but can be much more where an atom has a large orbital moment."]}, "run_times": {"this_property": ["r²SCAN single point with force-theorem magnetic anisotropy (29 atoms, 5×5×5 k-mesh, spin-polarised): 28 s on 16 vCPUs (AMD EPYC)."]}}